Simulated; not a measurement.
{"formula": "Li3NpO4", "space_group": "I4/mmm", "property": "magnetic ground state among collinear orders", "method": {"name": "r²SCAN", "program": "dft", "known_error": "On compounds of Ce, Yb and the actinides in our tests, it told rightly whether a magnet has a net moment or is an antiferromagnet in 29 of 41, and gave moments to 30 of 43 that have no magnetic order."}, "notes": ["The moments are spins alone, and a site's is that within a sphere whose radius is about 0.4 of its atom's shortest bond.", "A label such as O2 counts that element's sites, in the structure's order.", "The values with spin–orbit coupling rest on a further run, with no atom moved and the spins started along c. All the others leave it out. A small change in an actinide's spin doesn't show that the coupling matters little.", "A partly filled 5f shell has several states in r²SCAN, and a calculation can end in one that is up to 0.1 eV per atom above the lowest, with another gap and another ranking of the magnetic orders.", "The moments on neptunium are the spins alone, without the orbital moment, which opposes the spin and is usually as large or larger. The real moments on neptunium, and their order, may be quite different, or they may vanish.", "r²SCAN puts the filled 5f levels of neptunium too high and the empty ones too low, so the real gap may be much wider than r²SCAN's, as it was by 1.5 to 2 eV in our tests of three dioxides.", "With spin–orbit coupling a gap in r²SCAN is usually too narrow, so it needn't be nearer the real one than the gap without."], "caution": "Some of these results are doubtful; see the notes after them.", "values": {"magnetic_order": "antiferromagnetic", "kind_of_order_is_decided_in_this_method": true, "net_moment_μB_per_formula_unit": 0.0, "site_moments_μB": {"Np": [1.69, -1.69], "O2": [0.08, -0.08]}, "with_spin_orbit": {"sizes_of_spin_moments_μB": {"Np": 1.59}}, "without_it_on_the_same_k_points": {"sizes_of_spin_moments_μB": {"Np": 1.69}}, "list_of_orders_from_another_structure_or_filling": [{"order": "the ground state's order (spins opposed in half of the Np–Np pairs at 4.46 Å and half at 5.21 Å)", "energy_meV_per_magnetic_atom": -149}, {"order": "spins opposed in all of the Np–Np pairs at 4.46 Å and half at 5.21 Å", "energy_meV_per_magnetic_atom": -17.6}, {"order": "parallel spins", "energy_meV_per_magnetic_atom": 0}, {"order": "spins opposed in none of the Np–Np pairs at 4.46 Å and all at 5.21 Å", "energy_meV_per_magnetic_atom": 2.0}]}, "structure": {"cell": {"a": 4.48, "c": 8.278}, "sites": [["Li", "2a", 0, 0, 0], ["Li", "4d", 0, 0.5, 0.25], ["Np", "2b", 0, 0, 0.5], ["O", "4c", 0, 0.5, 0], ["O", "4e", 0, 0, 0.2619]], "relaxed_in": "r²SCAN", "starting_structure": "a guess, made by putting other elements into another crystal's structure, and relaxing or resizing it with learned potentials"}, "ground_state": {"method": "r²SCAN", "program": "dft", "energy_above_hull_meV_per_atom": 9}, "notes_on_the_results": {"notes": ["By their coarse meshes of k-points, the list's energies can be several meV off.", "Spins are opposed in half of the Np–Np pairs at 4.48 Å and in half at 5.21 Å. The spins form alternating (101) layers, 3.9 Å apart. The pairs that O bridges at over 140° are Np–O–Np at 4.48 Å (180°), half opposed.", "This is the lowest state found from five collinear starts. The list's distances and energies, per Np, are from rougher runs with fewer k-points, on the structure to which parallel spins first relaxed. With the two compared states relaxed and with the full k-points, this state lies 2.7 meV per Np below parallel spins. The list leaves out the state without moments, which lies at +606. In the list, the states at 0 and +2.0 are metals.", "Parallel spins gain 155 meV per Np by a distortion that changes the crystal's symmetry, to which an opposed order led, and the comparison allows for that. Much of that gain may come from another filling of the f orbitals, and not from the atoms' moves.", "In its magnetic order, a distortion strains the crystal by up to 0.7% and shifts atoms by up to 0.04 Å, which is averaged out in the structure that is given.", "The list is from before parallel spins gained 155 meV per Np, so its differences hold much of that gain, and aren't couplings of the spins."]}}